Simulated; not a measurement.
{"formula": "CaCuP", "space_group": "P6_3/mmc", "property": "point defect", "of": {"defect": "interstitial Ca"}, "method": {"name": "r²SCAN supercell at one k-point, searched from several starting structures in PBEsol, corrected for its size, and set against HSE06's band edges", "program": "VASP 6.6.1, with our DFT code for the band edges and the permittivity, and pydefect 0.10.1 for the correction", "known_error": "This sort of defect wasn't checked systematically, but donors' levels deeper than 0.1 eV were 0.4 eV from measured ones on average, and anion vacancies' 0.6 eV; formation energies were 0.5 eV off for Schottky and Frenkel pairs, nearly all in halides, and a like calculation of neutral oxygen vacancies was 0.8 eV off; those tests had no host whose gap r²SCAN closes."}, "notes": ["Charges from +2 to 0 were calculated, in a supercell of 48 atoms whose images lie 10.5 Å apart. There, at one mean-value k-point, away from Γ, VASP relaxed six defect structures with PBEsol, and then, with r²SCAN, the best at each charge that the defect held. A relaxation stops, often at its first step in the second functional, once it is predicted to gain under 4 meV more in the first or 8 meV in the second, and that gain is counted. One that runs out of steps may have up to 50 meV left. The size correction (after Kumagai and Oba) uses a static permittivity of 16.1 to 19.3 by axis, from our DFT code's perturbation theory with r²SCAN. That functional gives this crystal next to no gap, so the permittivity is a rough one, from a coarse k-mesh that avoids the points of high symmetry, and with the response to a field in HSE06."], "caution": "Some of these results are doubtful; see the notes after them.", "values": {"host_band_gap_eV": 0.41, "stable_charges": [2, 1, 0], "further_charges_may_be_stable": true, "transition_levels": [{"charges": "+2/+1", "above_valence_band_eV": 0.28, "below_conduction_band_eV": 0.14, "kind": "shallow donor"}, {"charges": "+1/0", "above_valence_band_eV": 0.38, "below_conduction_band_eV": 0.03, "kind": "shallow donor"}], "formation_energy_with_fermi_level_at_valence_band_top_eV": {"+2": 4.8, "+1": 5.07, "0": 5.45}, "formation_energy_with_fermi_level_in_mid_gap_eV": 5.21, "growth_for_these_energies": {"favours_the_defect": "most", "chemical_potentials_from_elements_at_0_K_eV": {"Ca": -0.69}, "in_equilibrium_with": ["solid CaCu₅ from the Materials Project", "solid Ca₃P₂ from OQMD"]}, "opposite_growth": {"chemical_potentials_from_elements_at_0_K_eV": {"Ca": -2.62}, "in_equilibrium_with": ["solid CaCu₄P₂ from the Materials Project", "solid Ca₂Cu₃P₄ from OQMD"], "adds_to_formation_energy_eV": 1.93}}, "structure": {"cell": {"a": 4.01, "c": 7.895}, "sites": [["Ca", "2a", 0, 0, 0], ["Cu", "2c", "1/3", "2/3", 0.25], ["P", "2d", "1/3", "2/3", 0.75]], "relaxed_in": "r²SCAN", "starting_structure": "a calculated one from the Materials Project"}, "ground_state": {"method": "r²SCAN", "program": "our DFT code", "energy_above_hull_meV_per_atom": 0, "magnetic_order": "none"}, "notes_on_the_results": {"notes": ["Aligned by the mean electrostatic potential, HSE06's valence-band top lies 0.32 eV below r²SCAN's, and its conduction-band bottom 0.12 eV above r²SCAN's, whose bands overlap by 0.03 eV with the supercell's settings. Since its bands meet or nearly do, r²SCAN's edges needn't be the same states as HSE06's, so whatever rests on them is rough. Unless it is said below, a deep level stays put while those edges move, so its depth changes by that edge's shift.", "The level (+2/+1) is shallow: no deeper state of its electron was found by a search that began in PBEsol, and a hydrogen-like model with a calculated band mass of 0.75 free-electron masses binds it by roughly 0.14 eV. The level (+1/0) is shallow: no deeper state of its electron was found by a search that began in PBEsol, and a hydrogen-like model with a calculated band mass of 0.75 free-electron masses binds it by roughly 0.035 eV.", "At a charge of +2, it has 1 Cu at 2.59 Å, 4 P at 2.68 to 2.73 Å and 3 Ca at 2.84 to 2.87 Å, and one Cu atom has moved 1.4 Å away from it.", "From its element at 0 K, whatever else that would form, it costs 0.69 eV less.", "No run was made at a negative charge, since the search stops where PBEsol shows no level of the defect's own for more electrons, so such a state isn't ruled out.", "Only its likeliest places were calculated, so a lower one may have been missed. With so narrow a gap in r²SCAN the bands are far from parabolic, so the band mass is rough, and so is a shallow level's depth. Only the nearest neighbours are listed, so longer bonds may be left out.", "The remaining notes are on the crystal's structure and ground state.", "The ground state's bands, in r²SCAN, touch or overlap only slightly, and that functional can close a real gap."]}, "run_times": {"this_property": ["Our DFT code, r²SCAN single point (6 atoms, 108 k-points): 5 s on 4 vCPUs (AMD EPYC).", "Our DFT code, HSE06 single point with band energies (6 atoms, 196 k-points, bands at 2 k-points): 32 s on 16 vCPUs (AMD EPYC).", "Our DFT code, r²SCAN single point with band energies (6 atoms, 196 k-points, bands at 4 k-points): 7 s on 4 vCPUs (AMD EPYC).", "Our DFT code, r²SCAN DFPT permittivity and Born charges with their ground state (6 atoms, 108 k-points): 2.4 min on 4 vCPUs (AMD EPYC).", "Our DFT code, HSE06 DFPT permittivity and Born charges with their ground state (6 atoms, 108 k-points): 12 min on 16 vCPUs (AMD EPYC).", "Our DFT code, r²SCAN DFPT Γ-point phonons with their ground state (6 atoms, 108 k-points): 7.9 min on 4 vCPUs (AMD EPYC).", "pydefect, finite-size charge corrections, 5 runs: 2 to 3 s each on 4 vCPUs, summing to 12 s.", "Its runs, timed or not, include those on the perfect crystal, and any on an element, but not those behind its hull of competing phases."]}}